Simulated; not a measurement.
{"formula": "YPd3Si", "space_group": "P4mm", "property": "optical response and colour of a metal", "method": {"name": "r²SCAN", "program": "dft", "known_error": "In our tests on 21 metals, its reflectance near 633 nm missed the measured one by 4 percentage points in the median, but by 19 to 28 in copper, TiN and AuAl₂, and in an earlier test by 38 in VN."}, "notes": ["The spectrum is that of independent particles, without local fields or spin–orbit coupling. The free electrons' damping isn't calculated, but taken as 0.1 eV. The transitions between bands are smeared by 0.1 eV, and their lifetimes, which would smooth peaks and dips, are left out.", "A reflectance is a flat surface's at normal incidence, and the colour is that of its mirror reflection in daylight. They and ε are means over polarisations. The film is free-standing and has that mean ε, and the sunlight is AM1.5G. The sphere is far smaller than the wavelength, and a value for a range is a mean over photon energy.", "The lowest plasmon is taken as the first energy at which ε₁ rises through zero with an ε₂ under 2, or under 5 if that zero is sharp. The strongest peak of energy loss can lie far higher. Over 8 eV ε₁ often grazes zero, so the plasmon can be many eV wide, and another zero could have counted. Its energy hasn't been tested against measurement."], "structure": {"cell": {"a": 4.044, "c": 5.387}, "sites": [["Y", "1a", 0, 0, 0], ["Pd", "1b", 0.5, 0.5, 0.1562], ["Pd", "2c", 0.5, 0, 0.5015], ["Si", "1b", 0.5, 0.5, 0.7318]], "relaxed_in": "r²SCAN", "starting_structure": "a guess, made by putting other elements into a structure that a learned potential had relaxed, and scaling its cell"}, "values": {"unscreened_plasma_energy_of_free_electrons_eV": 5.01, "least_unscreened_plasma_energy_over_polarisations_eV": 4.61, "polarisation_of_plasmon_and_onset": "along c", "lowest_plasmon_eV": 13.4, "interband_onset_eV": null, "reflectance_percent": {"450 nm": 50, "550 nm": 55, "633 nm": 59, "650 nm": 62}, "permittivity_at_633_nm": {"ε1": -6.5, "ε2": 14}, "interband_ε2": {"0.5 eV": 38, "0.75 eV": 51, "1 eV": 38, "1.25 eV": 29, "1.5 eV": 24, "2 eV": 13, "3 eV": 10, "5 eV": 5.1}, "plasmonic_quality_−ε1/ε2_at_633_nm": 0.48, "colour_CIELAB": {"L*": 79, "a*": 1, "b*": 5, "C*": 5}, "sunlight_absorbed_by_an_opaque_piece_percent": 36, "daylight_through_a_10_nm_film_percent": 31, "width_of_hyperbolic_range_eV": 0.0, "absorption_of_a_small_sphere_in_water_um2_per_um3": {"400 to 700 nm": 22, "700 to 1350 nm": 4.4}, "mean_interband_ε2_from_800_to_2500_nm": 36}, "ground_state": {"method": "r²SCAN", "program": "dft", "energy_above_hull_meV_per_atom": 54, "magnetic_order": "none"}, "notes_on_the_results": {"notes": ["The free electrons' plasma energy is 5.01 eV (4.6 across c and 5.7 along c). The plasmon is given for light polarised along c, where the crystal conducts best. That polarisation's ε₁ first rises through zero at 2.79 eV, but with an ε₂ of 9.1 that is too damped to count as a plasmon. The lowest zero that is sharp, or has little loss, is the plasmon at 13.40 eV.", "Up to 8 eV, the mean ε₂ of the transitions between bands has a local peak of 52 at 0.8 eV. For light polarised along c, the ε₂ of the transitions between bands is already over 1 at 0.3 eV, the lowest energy that is looked at, so no onset is given. A clear window, in which it stays under 1 just above the plasmon, is looked for only where the plasmon lies under 5 eV.", "At 633 nm, depending on the polarisation, it reflects 61% across c and 54% along c, a contrast of 7 points.", "The absorption of a small sphere of it in water has no strong, clear peak between 0.5 and 5 eV, but rises to 82 μm² per μm³ by 5 eV. The sphere's plasmon needs ε₁ near −3.5 and a small ε₂.", "From 6.71 eV to 7.81 eV, ε₁ is negative for one polarisation and positive for another, and that is the widest of several such stretches. But to count as hyperbolic it has to be larger in size than ε₂ in both, and no such range is 0.05 eV wide. Within that stretch it comes nearest at 7.11 eV, where ε is 0.68 + 3.5i across c and −0.64 + 3.2i along c."]}, "run_times": {"this_property": ["r²SCAN single point with independent-particle optics (5 atoms, 640 k-points, 320-point k-mesh for the optics, 83 bands, k·p interpolation between the k-points): 40 s on 4 vCPUs (AMD EPYC)."]}}